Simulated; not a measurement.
{"material": "amorphous Nb₀.₉Sr₀.₁O₂.₃₅ on GaN", "family": "amorphous insulators on GaN and silicon carbide", "design": {"channel": "GaN", "host": "Nb", "guest": "Sr", "share": 0.1, "nitrogen": 0}, "what": "one cell of amorphous Nb₀.₉Sr₀.₁O₂.₃₅", "formula": "Nb26Sr3O68", "method": "Quenched from the melt with the learned potential PET-MAD, which also gave the vibrations, and relaxed with its cell in r²SCAN (our DFT code). The gap with vibrations is from one snapshot, so its difference from the gap at rest is noisy. A gap is at Γ. It passes over one filled level for every 20 anions, and up to as many empty ones that are spread over fewer than ten atoms. The number of empty levels that are passed over is 1 in r²SCAN, 0 in HSE06, and in dielectric-dependent PBE0 0 at rest and 1 in the snapshot. So those four gaps may not all end on the same level. With no empty level passed over in each, and the same filled ones, the gaps would be 3.56, 4.61, 5.48 and 5.00 eV. Our DFT code is version 0.2.0, and VASP is version 6.6.1, in our patched build r10. PET-MAD gives forces in two ways, as the gradient of its energy and by a quicker direct prediction, which needn't agree with it. This cell was quenched with the gradient, and the glasses in the method's own check against measurements with the direct forces. The optical permittivity is from r²SCAN in VASP.", "check_against_measurements": {"summary": "Barriers for holes were compared with 18 photoemission values from three groups, mostly of simple oxides on GaN. A change of insulator within one group's values was 0.63 eV off, against 1.03 eV for predicting no change, but among the metal oxides alone it was hardly better than predicting no change. Barriers for electrons failed the same check (1.6 eV off, no better than no change), and oxynitrides, the interface's own dipole and the other properties are unchecked.", "properties": {"barrier for holes": {"bar": "missed, with an error in a change of 0.63 eV, where 0.5 was allowed and predicting no change gives 1.03", "least_change_taken_as_resolved": "0.65 eV"}}, "failed": {"barrier for electrons": "an error in a change of 1.63 eV, against a bar of 0.50 and 1.60 for predicting no change"}}, "known_limit": "Against 12 measured cases on GaN and SiC, ten of this method's conduction edges were within about 0.8 eV, as often high as low. MgO's was about 3 eV too low, and that of an oxide of Al and Ti 1.5 eV too high. So a change in the barrier for electrons between insulators was no better than predicting none.", "caveats": ["By our own rule, a cell is partly crystallised if its cations' strongest Bragg peak is over half a perfect crystal's. Glassy ones have 0.15 to 0.4 of it, and some lie between.", "The hybrid's gaps of these glasses can miss those of real films by about 2 eV either way. Silica's is 9.9 eV against a measured 8.9 (Afanas'ev and Stesmans, 2000), and MgO's barriers on GaN are 2.3 eV for holes and 0.1 for electrons, against a measured 1.2 and 2.8 (Supardan and colleagues, 2019)."], "quench_ps": 14.4, "partly_crystallised": false, "density_g_cm3": 3.849, "optical_permittivity_zz": 3.821, "gap_ev": {"r2scan": 3.712, "hse06": 4.61, "dielectric_dependent_pbe0": 5.484, "dielectric_dependent_pbe0_with_vibrations": 5.247}, "cations": {"Nb": {"anions_around": 5.154, "median_bond_angstrom": 1.936}, "Sr": {"anions_around": 6.667, "median_bond_angstrom": 2.533}}, "largest_force_left_ev_angstrom": 0.023, "structure_from_learned_potential": {"lattice_angstrom": [[11.739, 0.0, 0.0], [0.0, 11.739, 0.0], [0.0, 0.0, 11.739]], "sites_fractional": [["O", 0.6489, 0.4517, 0.2587], ["Nb", 0.2577, 0.5566, 0.822], ["O", 0.1238, 0.0624, 0.9086], ["O", 0.2418, 0.4617, 0.1764], ["Nb", 0.0409, 0.2245, 0.9236], ["O", 0.503, 0.3242, 0.4428], ["O", 0.7663, 0.4739, 0.9606], ["O", 0.332, 0.6476, 0.7272], ["O", 0.9776, 0.606, 0.0152], ["O", 0.7115, 0.9503, 0.8243], ["O", 0.5558, 0.0569, 0.7312], ["O", 0.4943, 0.4384, 0.051], ["O", 0.1006, 0.66, 0.5733], ["O", 0.1043, 0.8334, 0.0068], ["Nb", 0.546, 0.9536, 0.8648], ["Nb", 0.7632, 0.4108, 0.364], ["O", 0.1142, 0.6578, 0.8086], ["O", 0.4999, 0.821, 0.8187], ["Nb", 0.3476, 0.292, 0.4572], ["O", 0.3302, 0.4133, 0.8303], ["O", 0.9023, 0.4617, 0.7894], ["O", 0.2702, 0.2736, 0.3155], ["Nb", 0.916, 0.1673, 0.2182], ["Nb", 0.2056, 0.8382, 0.2795], ["Nb", 0.0061, 0.5987, 0.4495], ["O", 0.6466, 0.3902, 0.7303], ["O", 0.8899, 0.2603, 0.9029], ["O", 0.2789, 0.7148, 0.3612], ["O", 0.2735, 0.0332, 0.6599], ["O", 0.0967, 0.2555, 0.7768], ["O", 0.212, 0.9464, 0.4106], ["O", 0.9266, 0.9227, 0.869], ["Sr", 0.9659, 0.9443, 0.488], ["Nb", 0.2429, 0.3139, 0.7171], ["O", 0.7084, 0.3825, 0.5064], ["O", 0.53, 0.5411, 0.5723], ["Nb", 0.1188, 0.677, 0.0295], ["O", 0.6886, 0.033, 0.5238], ["O", 0.2139, 0.2913, 0.5621], ["Nb", 0.7518, 0.3394, 0.8465], ["O", 0.6482, 0.6344, 0.0824], ["O", 0.8869, 0.8978, 0.1036], ["O", 0.3028, 0.1931, 0.8018], ["O", 0.5252, 0.1754, 0.1296], ["O", 0.6899, 0.7581, 0.6912], ["Nb", 0.3273, 0.9813, 0.5181], ["O", 0.8312, 0.2811, 0.3071], ["O", 0.4064, 0.3368, 0.6318], ["O", 0.4277, 0.5942, 0.2308], ["O", 0.8401, 0.9408, 0.6551], ["Nb", 0.2786, 0.5618, 0.3037], ["Nb", 0.5567, 0.3972, 0.5904], ["Sr", 0.4392, 0.2617, 0.9552], ["O", 0.958, 0.4946, 0.5684], ["O", 0.7875, 0.8979, 0.3345], ["O", 0.9476, 0.741, 0.3988], ["O", 0.2802, 0.219, 0.082], ["Nb", 0.9958, 0.5512, 0.7133], ["Nb", 0.8908, 0.8141, 0.2489], ["O", 0.7677, 0.1919, 0.7225], ["Nb", 0.8023, 0.6172, 0.0188], ["O", 0.3969, 0.0245, 0.9081], ["Nb", 0.1979, 0.3062, 0.1721], ["Nb", 0.7139, 0.053, 0.6867], ["O", 0.8712, 0.5226, 0.3688], ["Nb", 0.994, 0.9544, 0.9978], ["Nb", 0.1761, 0.7767, 0.6781], ["O", 0.3247, 0.4694, 0.4158], ["Nb", 0.6163, 0.0597, 0.1471], ["Nb", 0.8118, 0.8112, 0.757], ["Nb", 0.5504, 0.53, 0.1541], ["O", 0.2928, 0.8981, 0.1792], ["O", 0.7661, 0.1147, 0.1613], ["O", 0.0455, 0.872, 0.2545], ["O", 0.1023, 0.3345, 0.0089], ["Nb", 0.2615, 0.0242, 0.8247], ["O", 0.4761, 0.9287, 0.4968], ["O", 0.5699, 0.9759, 0.278], ["Sr", 0.4944, 0.7359, 0.6173], ["O", 0.9796, 0.1127, 0.0589], ["O", 0.2376, 0.8685, 0.8101], ["O", 0.3653, 0.1318, 0.4698], ["O", 0.8434, 0.683, 0.1771], ["Nb", 0.6308, 0.9202, 0.4185], ["O", 0.9541, 0.0738, 0.3266], ["O", 0.7923, 0.7258, 0.9119], ["O", 0.0455, 0.2654, 0.2157], ["O", 0.15, 0.4649, 0.7261], ["O", 0.5953, 0.9609, 0.0227], ["O", 0.2985, 0.8212, 0.5865], ["O", 0.6294, 0.7746, 0.4496], ["O", 0.6525, 0.2634, 0.9264], ["O", 0.915, 0.6954, 0.7114], ["O", 0.1588, 0.6862, 0.18], ["O", 0.2544, 0.607, 0.977], ["O", 0.0783, 0.8846, 0.6441], ["O", 0.1128, 0.5413, 0.3562]]}, "structure_after_r2scan": {"lattice_angstrom": [[11.803, -0.331, 0.121], [-0.331, 11.801, -0.405], [0.121, -0.405, 11.69]], "sites_fractional": [["O", 0.6467, 0.472, 0.2707], ["Nb", 0.2508, 0.5734, 0.8208], ["O", 0.1193, 0.0698, 0.9034], ["O", 0.2555, 0.4515, 0.1869], ["Nb", 0.0376, 0.2254, 0.9347], ["O", 0.5019, 0.3352, 0.445], ["O", 0.7561, 0.4757, 0.9526], ["O", 0.3255, 0.6596, 0.7225], ["O", 0.957, 0.6258, 0.975], ["O", 0.7105, 0.948, 0.82], ["O", 0.5678, 0.049, 0.7208], ["O", 0.4889, 0.4372, 0.0767], ["O", 0.1101, 0.6512, 0.5735], ["O", 0.1136, 0.854, 0.9916], ["Nb", 0.5451, 0.9551, 0.8538], ["Nb", 0.7613, 0.424, 0.3614], ["O", 0.112, 0.6695, 0.8048], ["O", 0.4912, 0.8227, 0.8022], ["Nb", 0.3492, 0.2909, 0.4657], ["O", 0.3266, 0.4373, 0.8305], ["O", 0.9002, 0.4511, 0.7801], ["O", 0.278, 0.2735, 0.3222], ["Nb", 0.9063, 0.1711, 0.2263], ["Nb", 0.1873, 0.8346, 0.2801], ["Nb", 0.018, 0.5935, 0.4455], ["O", 0.6534, 0.369, 0.7308], ["O", 0.8925, 0.2687, 0.9163], ["O", 0.2382, 0.7011, 0.3492], ["O", 0.2937, 0.0395, 0.6639], ["O", 0.0989, 0.2624, 0.7907], ["O", 0.2332, 0.9425, 0.4092], ["O", 0.9202, 0.9128, 0.8699], ["Sr", 0.971, 0.9615, 0.4837], ["Nb", 0.2443, 0.3206, 0.7291], ["O", 0.7108, 0.3815, 0.5], ["O", 0.5498, 0.5388, 0.6059], ["Nb", 0.0956, 0.6984, 0.0115], ["O", 0.7107, 0.0099, 0.5211], ["O", 0.2155, 0.2864, 0.5731], ["Nb", 0.7569, 0.3281, 0.8451], ["O", 0.637, 0.6417, 0.0836], ["O", 0.9079, 0.8801, 0.1058], ["O", 0.3017, 0.2086, 0.8159], ["O", 0.5273, 0.167, 0.1425], ["O", 0.6914, 0.7633, 0.6682], ["Nb", 0.3466, 0.9819, 0.517], ["O", 0.834, 0.3086, 0.277], ["O", 0.4107, 0.3348, 0.6404], ["O", 0.4298, 0.6019, 0.2601], ["O", 0.854, 0.937, 0.6603], ["Nb", 0.2817, 0.5485, 0.321], ["Nb", 0.5636, 0.3934, 0.5999], ["Sr", 0.4488, 0.2574, 0.972], ["O", 0.9607, 0.4898, 0.5605], ["O", 0.8032, 0.8686, 0.3365], ["O", 0.9845, 0.7375, 0.3878], ["O", 0.2773, 0.2046, 0.0852], ["Nb", 0.9929, 0.5474, 0.7099], ["Nb", 0.9136, 0.7954, 0.2473], ["O", 0.7849, 0.1851, 0.725], ["Nb", 0.7859, 0.6249, 0.0058], ["O", 0.4034, 0.0385, 0.9004], ["Nb", 0.2011, 0.294, 0.1811], ["Nb", 0.7276, 0.0423, 0.6847], ["O", 0.8652, 0.5429, 0.3798], ["Nb", 0.994, 0.9569, 0.9951], ["Nb", 0.1804, 0.783, 0.6706], ["O", 0.3226, 0.4761, 0.4425], ["Nb", 0.6149, 0.0526, 0.145], ["Nb", 0.8106, 0.8047, 0.7507], ["Nb", 0.5493, 0.5427, 0.172], ["O", 0.2801, 0.8684, 0.1717], ["O", 0.7659, 0.1071, 0.1518], ["O", 0.0447, 0.9106, 0.2759], ["O", 0.1016, 0.3295, 0.0357], ["Nb", 0.2654, 0.0376, 0.825], ["O", 0.4914, 0.9332, 0.4896], ["O", 0.5878, 0.9611, 0.2721], ["Sr", 0.4925, 0.7291, 0.603], ["O", 0.973, 0.1133, 0.0591], ["O", 0.2357, 0.8814, 0.8048], ["O", 0.3721, 0.134, 0.471], ["O", 0.8416, 0.6708, 0.1657], ["Nb", 0.644, 0.9025, 0.4051], ["O", 0.9038, 0.0955, 0.3486], ["O", 0.7665, 0.7262, 0.8984], ["O", 0.0587, 0.2346, 0.2369], ["O", 0.1459, 0.4684, 0.7306], ["O", 0.5852, 0.9577, 0.0139], ["O", 0.3074, 0.8251, 0.5803], ["O", 0.6119, 0.7583, 0.4228], ["O", 0.6554, 0.2529, 0.9262], ["O", 0.9094, 0.6855, 0.7088], ["O", 0.0791, 0.7157, 0.1702], ["O", 0.2304, 0.6224, 0.9819], ["O", 0.0852, 0.8797, 0.6263], ["O", 0.1079, 0.5106, 0.3512]]}, "run_times": ["r²SCAN and HSE06 on the channel's crystal in our DFT code (4 atoms): 11 s on 16 vCPUs (Intel Xeon).", "melt and quench of the insulator on the channel with PET-MAD, 10 runs (281 atoms): 1,310 to 5,133 s each on 16 vCPUs (AMD EPYC).", "r²SCAN relaxation of the stack in our DFT code, 10 runs (371 atoms): 496 to 934 s each on 16 vCPUs (AMD EPYC, Intel Xeon).", "melt, quench and vibrations of the glass with PET-MAD, on its energy's gradient, 6 runs (97 atoms): 1,658 to 2,644 s each on 4 vCPUs (AMD EPYC, Intel Xeon).", "r²SCAN relaxation of the glass in our DFT code, 6 runs (97 atoms): 159 to 542 s each on 16 vCPUs (AMD EPYC, Intel Xeon).", "levels of the glass in our DFT code, once with HSE06 and twice with dielectric-dependent PBE0, 6 runs (97 atoms): 219 to 606 s each on 16 vCPUs (AMD EPYC, Intel Xeon)."]}